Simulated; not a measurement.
{"formula": "Ru2O3F3", "space_group": "R-3", "property": "magnetic ground state among collinear orders", "method": {"name": "r²SCAN", "program": "dft", "known_error": "On insulators without a U in our tests, it told rightly whether a magnet has a net moment or is an antiferromagnet in 124 of 135, missed measured ordered moments by 0.4 μB on average, and gave an order to 9 of 22 that really have none. Its competing phases and elements may have used one too. Put on one zero, their energies agreed within 0.13 meV per atom in nine of ten, but about one magnetic run in fifty ended in another state."}, "notes": ["The moments are spins alone, and a site's is that within a sphere whose radius is about 0.4 of its atom's shortest bond. That holds only a third to three quarters of a 4d or 5d ion's spin.", "A label such as Ru1 counts that element's sites, in the structure's order."], "caution": "Some of these results are doubtful; see the notes after them.", "structure": {"cell": {"a": 10.445, "c": 12.703}, "sites": [["Ru", "6c", 0, 0, 0.2338], ["Ru", "18f", 0.0004, 0.4964, 0.2371], ["O", "18f", 0.025, 0.8609, 0.165], ["O", "18f", 0.0351, 0.7717, 0.4637], ["F", "18f", 0.0257, 0.8622, 0.6632], ["F", "18f", 0.0387, 0.7765, 0.9627]], "relaxed_in": "r²SCAN", "starting_structure": "a calculated one from the Alexandria database"}, "values": {"magnetic_order": "antiferromagnetic", "kind_of_order_is_decided_in_this_method": true, "net_moment_μB_per_formula_unit": 0.0, "site_moments_μB": {"Ru1": [1.0, -1.0], "Ru2": [0.97, -0.97, 0.16, -0.16], "O1": [0.16, -0.16, 0.06, -0.06, 0.03, -0.03], "O2": [0.37, -0.37, 0.2, -0.2, 0.03, -0.03], "F2": [0.03, -0.03, 0.0]}, "list_of_orders": [{"order": "the ground state's order (spins opposed in 2/3 of the Ru1–Ru2 pairs at 3.49 Å, 1/3 of the Ru2–Ru2 pairs at 3.50 Å and 1/3 at 3.89 Å)", "energy_meV_per_magnetic_atom": -111}, {"order": "spins opposed in 5/6 of the Ru1–Ru2 pairs at 3.49 Å, 2/3 of the Ru2–Ru2 pairs at 3.50 Å and 2/3 at 3.89 Å", "energy_meV_per_magnetic_atom": -94}, {"order": "spins opposed in 2/3 of the Ru1–Ru2 pairs at 3.49 Å, 2/3 of the Ru2–Ru2 pairs at 3.50 Å and 1/3 at 3.89 Å", "energy_meV_per_magnetic_atom": -88}, {"order": "spins opposed in all of the Ru1–Ru2 pairs at 3.49 Å, all of the Ru2–Ru2 pairs at 3.50 Å and all at 3.89 Å", "energy_meV_per_magnetic_atom": -84}, {"order": "parallel spins", "energy_meV_per_magnetic_atom": 0}]}, "ground_state": {"method": "r²SCAN", "program": "dft", "energy_above_hull_meV_per_atom": 23}, "notes_on_the_results": {"notes": ["By their coarse meshes of k-points, the list's energies can be several meV off.", "Spins are opposed in all of the Ru1–Ru2 pairs at 3.49 Å and in all of the Ru2–Ru2 pairs at 3.50 Å. The spins form alternating (001) layers, 1.8 to 2.5 Å apart. The pairs that O or F bridges at over 140° are Ru–O–Ru at 3.50 Å (143 to 146°), half opposed; Ru–F–Ru at 3.89 Å (145°), 1/3 opposed; and Ru–F–Ru at 3.91 Å (145°), 2/3 opposed.", "This is the lowest state found from 43 collinear starts. The list's distances and energies, per magnetic atom, are from rougher runs with fewer k-points, on one structure close to the final one. With the two compared states relaxed and with the full k-points, this state lies 103 meV per magnetic atom below parallel spins. The list leaves out further states, from −84 up. The atoms that count as magnetic here are 3/4 of the Ru.", "In its magnetic order, a distortion strains the crystal by up to 0.4% and shifts atoms by up to 0.09 Å, which is averaged out in the structure that is given. Before that averaging, 1/3 of Ru2 has 3 O (1 at 1.81, 1 at 1.83 and 1 at 1.86 Å), 1/3 has 3 O (1 at 1.81, 1 at 1.84 and 1 at 1.85 Å) and 1/3 has 3 O (1 at 1.83, 1 at 1.84 and 1 at 1.88 Å).", "Without a U, the gap in r²SCAN of a compound with moments on an open d shell can be several times too narrow.", "The ground state leaves out spin–orbit coupling, which is strong on Ru, and can change or remove the moments, and with them the order and any gap."]}}